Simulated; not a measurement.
{"formula": "BiCrO4F", "space_group": "C2/m", "property": "infrared spectrum", "method": {"name": "r²SCAN, from the harmonic vibrations at Γ and the Born charges", "program": "dft", "known_error": "In our tests of r²SCAN on 200 measured infrared and Raman lines of 41 crystals, half of the frequencies were within 1.6% and nine in ten within 7%, soft ones worst, but no intensity was compared with a measurement."}, "notes": ["By symmetry, the optical modes are 13Ag + 8Bg, seen in Raman spectra alone; and 7Au + 11Bu, seen in infrared spectra alone.", "Only a few kinds of bond are examined in naming a mode's motion, so it may also stretch others.", "The lines are at their harmonic, transverse frequencies. Stability away from Γ wasn't calculated. Intensities are areas, averaged over directions and for a mole of the formula as it's written. A relative one has the largest as 100, and is null where symmetry forbids the line. Brackets give the direction of the field that is absorbed. Only the main shares of the kinetic energy are given.", "The values leave out spin–orbit coupling."], "structure": {"cell": {"a": 9.503, "b": 7.255, "c": 6.776, "beta": 106.58}, "sites": [["Bi", "4i", 0.2037, 0, 0.1262], ["Cr", "4i", 0.3495, 0, 0.7166], ["O", "4i", 0.2476, 0, 0.4778], ["O", "4i", 0.4801, 0, 0.2741], ["O", "8j", 0.1885, 0.3193, 0.1558], ["F", "4i", 0.0143, 0, 0.8213]], "relaxed_in": "r²SCAN", "starting_structure": "a calculated one from the Alexandria database"}, "values": {"infrared_active_lines": 18, "strongest_line_cm-1": 794, "its_intensity_km_per_mol": 2136, "total_intensity_km_per_mol": 7250, "highest_polar_longitudinal_frequency_cm-1": 1043, "lines": [{"frequency_cm-1": 45, "symmetry": "Au (∥ b)", "relative_intensity": 0, "raman_active": false, "kinetic_energy": "O 81%", "motion": "turns CrO₄ groups"}, {"frequency_cm-1": 46, "symmetry": "Bg", "relative_intensity": null, "raman_active": true, "kinetic_energy": "O 54%, F 44%"}, {"frequency_cm-1": 57, "symmetry": "Ag", "relative_intensity": null, "raman_active": true, "kinetic_energy": "Bi 85%"}, {"frequency_cm-1": 59, "symmetry": "Bg", "relative_intensity": null, "raman_active": true, "kinetic_energy": "Bi 57%, O 33%"}, {"frequency_cm-1": 70, "symmetry": "Bg", "relative_intensity": null, "raman_active": true, "kinetic_energy": "O 52%, Cr 25%, Bi 22%", "motion": "shifts CrO₄ groups"}, {"frequency_cm-1": 92, "symmetry": "Bu (⊥ b)", "relative_intensity": 16, "raman_active": false, "kinetic_energy": "Bi 37%, O 33%, Cr 26%", "motion": "shifts CrO₄ groups"}, {"frequency_cm-1": 111, "symmetry": "Bg", "relative_intensity": null, "raman_active": true, "kinetic_energy": "O 45%, F 36%, Bi 17%"}, {"frequency_cm-1": 113, "symmetry": "Bu (⊥ b)", "relative_intensity": 12, "raman_active": false, "kinetic_energy": "O 51%, Bi 27%, Cr 20%"}, {"frequency_cm-1": 115, "symmetry": "Au (∥ b)", "relative_intensity": 20, "raman_active": false, "kinetic_energy": "O 46%, Bi 31%, Cr 23%", "motion": "shifts CrO₄ groups"}, {"frequency_cm-1": 117, "symmetry": "Ag", "relative_intensity": null, "raman_active": true, "kinetic_energy": "O 41%, Cr 30%, Bi 27%", "motion": "shifts CrO₄ groups"}, {"frequency_cm-1": 130, "symmetry": "Ag", "relative_intensity": null, "raman_active": true, "kinetic_energy": "O 74%, Bi 19%", "motion": "turns CrO₄ groups"}, {"frequency_cm-1": 142, "symmetry": "Ag", "relative_intensity": null, "raman_active": true, "kinetic_energy": "Bi 58%, O 24%, Cr 17%"}, {"frequency_cm-1": 143, "symmetry": "Au (∥ b)", "relative_intensity": 8, "raman_active": false, "kinetic_energy": "O 93%", "motion": "turns CrO₄ groups"}, {"frequency_cm-1": 156, "symmetry": "Ag", "relative_intensity": null, "raman_active": true, "kinetic_energy": "O 57%, Cr 31%", "motion": "shifts CrO₄ groups"}, {"frequency_cm-1": 158, "symmetry": "Au (∥ b)", "relative_intensity": 0, "raman_active": false, "kinetic_energy": "F 75%, O 20%"}, {"frequency_cm-1": 172, "symmetry": "Bu (⊥ b)", "relative_intensity": 4, "raman_active": false, "kinetic_energy": "O 90%", "motion": "turns CrO₄ groups"}, {"frequency_cm-1": 196, "symmetry": "Bg", "relative_intensity": null, "raman_active": true, "kinetic_energy": "O 70%, Cr 17%", "motion": "turns CrO₄ groups"}, {"frequency_cm-1": 265, "symmetry": "Bu (⊥ b)", "relative_intensity": 13, "raman_active": false, "kinetic_energy": "F 85%", "motion": "stretches Bi–F"}, {"frequency_cm-1": 300, "symmetry": "Ag", "relative_intensity": null, "raman_active": true, "kinetic_energy": "F 89%", "motion": "stretches Bi–F"}, {"frequency_cm-1": 320, "symmetry": "Bu (⊥ b)", "relative_intensity": 14, "raman_active": false, "kinetic_energy": "F 66%, O 30%", "motion": "stretches Bi–F"}, {"frequency_cm-1": 320, "symmetry": "Au (∥ b)", "relative_intensity": 0, "raman_active": false, "kinetic_energy": "O 94%", "motion": "bends CrO₄ groups"}, {"frequency_cm-1": 324, "symmetry": "Bg", "relative_intensity": null, "raman_active": true, "kinetic_energy": "O 100%", "motion": "bends CrO₄ groups"}, {"frequency_cm-1": 353, "symmetry": "Au (∥ b)", "relative_intensity": 2, "raman_active": false, "kinetic_energy": "O 87%", "motion": "bends CrO₄ groups"}, {"frequency_cm-1": 358, "symmetry": "Bu (⊥ b)", "relative_intensity": 0, "raman_active": false, "kinetic_energy": "O 77%", "motion": "bends CrO₄ groups"}, {"frequency_cm-1": 364, "symmetry": "Ag", "relative_intensity": null, "raman_active": true, "kinetic_energy": "O 83%", "motion": "bends CrO₄ groups"}, {"frequency_cm-1": 371, "symmetry": "Bg", "relative_intensity": null, "raman_active": true, "kinetic_energy": "O 84%, Cr 15%", "motion": "bends CrO₄ groups"}, {"frequency_cm-1": 371, "symmetry": "Ag", "relative_intensity": null, "raman_active": true, "kinetic_energy": "O 87%", "motion": "bends CrO₄ groups"}, {"frequency_cm-1": 385, "symmetry": "Ag", "relative_intensity": null, "raman_active": true, "kinetic_energy": "F 93%", "motion": "stretches Bi–F"}, {"frequency_cm-1": 386, "symmetry": "Bu (⊥ b)", "relative_intensity": 0, "raman_active": false, "kinetic_energy": "O 74%, Cr 20%", "motion": "bends CrO₄ groups"}, {"frequency_cm-1": 418, "symmetry": "Ag", "relative_intensity": null, "raman_active": true, "kinetic_energy": "O 78%, Cr 22%", "motion": "bends CrO₄ groups"}, {"frequency_cm-1": 427, "symmetry": "Bu (⊥ b)", "relative_intensity": 4, "raman_active": false, "kinetic_energy": "O 67%, Cr 22%", "motion": "bends CrO₄ groups"}, {"frequency_cm-1": 794, "symmetry": "Au (∥ b)", "relative_intensity": 100, "raman_active": false, "kinetic_energy": "O 60%, Cr 40%", "motion": "stretches Cr–O antisymmetrically"}, {"frequency_cm-1": 804, "symmetry": "Bg", "relative_intensity": null, "raman_active": true, "kinetic_energy": "O 61%, Cr 38%", "motion": "stretches Cr–O antisymmetrically"}, {"frequency_cm-1": 870, "symmetry": "Bu (⊥ b)", "relative_intensity": 51, "raman_active": false, "kinetic_energy": "O 76%, Cr 24%", "motion": "stretches Cr–O"}, {"frequency_cm-1": 885, "symmetry": "Ag", "relative_intensity": null, "raman_active": true, "kinetic_energy": "O 71%, Cr 29%", "motion": "stretches Cr–O antisymmetrically"}, {"frequency_cm-1": 921, "symmetry": "Ag", "relative_intensity": null, "raman_active": true, "kinetic_energy": "O 83%, Cr 17%", "motion": "stretches Cr–O"}, {"frequency_cm-1": 929, "symmetry": "Bu (⊥ b)", "relative_intensity": 54, "raman_active": false, "kinetic_energy": "O 81%, Cr 19%", "motion": "stretches Cr–O"}, {"frequency_cm-1": 967, "symmetry": "Ag", "relative_intensity": null, "raman_active": true, "kinetic_energy": "O 76%, Cr 24%", "motion": "stretches Cr–O"}, {"frequency_cm-1": 975, "symmetry": "Bu (⊥ b)", "relative_intensity": 41, "raman_active": false, "kinetic_energy": "O 75%, Cr 25%", "motion": "stretches Cr–O"}]}, "ground_state": {"method": "r²SCAN", "program": "dft", "energy_above_hull_meV_per_atom": 0, "magnetic_order": "none"}, "notes_on_the_results": {"notes": ["The Born charges, as means over directions and each element's atoms, are 5.59 for Bi, 3.71 for Cr, −1.93 for O and −1.58 for F. A line's dipole needn't follow from the mean Born charges, since their principal values run from −4.90 to −0.24 for O and from −3.07 to −0.62 for F.", "The remaining notes are on the crystal's structure and ground state.", "Without spin–orbit coupling, a wide gap in r²SCAN of an oxide of Bi is typically within about 10% of the measured edge of absorption."]}, "run_times": {"this_property": ["r²SCAN DFPT Γ-point phonons, permittivity and Born charges with their ground state (14 atoms, 75 k-points, further k-points of its own for the field's response): 32 s on 16 vCPUs (AMD EPYC)."]}}